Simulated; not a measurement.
{"series": "Hf0.5Zr0.5O2 with n C on cation sites, in a cell of 32 formula units, stress-free", "what_changes": "the number n", "about": "These values are gathered from the members' own records, and the series may have further members that aren't given here. A pair of members is compared in the methods that have both. The methods disagree on it if two put it in opposite orders, each by more than any stated margin, and it's otherwise too close to tell if one is within that margin. Signs are counted likewise. A percentage is null where the mean size is within the margin. Agreement between methods doesn't show that they're right.", "quantities": [{"quantity": "the monoclinic (P2₁/c) phase's energy over the polar phase's, in meV per formula unit"}, {"quantity": "the tetragonal (P4₂/nmc) phase's energy over the polar phase's, in meV per formula unit"}, {"quantity": "the polar phase's gap, in eV", "methods_and_checks": ["DFT, from structures that the learned potential PET-MAD proposed. Each semilocal functional has its own relaxations, and any other method is a single point on those of r²SCAN+rVV10. The gap counts a defect's level. The nearest checks against measurements follow. The HSE06 gap, against a film of Hf0.5Zr0.5O2: 6% too high on 1 value (mark 10%). This met our marks."], "agreement": {"margin": 0.03, "all methods": {"on_each_pair's_order": {"agree": 5, "disagree": 0, "too_close_to_tell": 1}}}}, {"quantity": "the barrier to uniform reversal by the tetragonal structure, in meV per formula unit"}, {"quantity": "the barrier to uniform reversal across the cation planes, in meV per formula unit"}, {"quantity": "the barrier on the lowest free path found, in meV per formula unit"}, {"quantity": "the polarisation that reverses by the tetragonal structure, in μC/cm²", "methods_and_checks": ["DFT, from structures that the learned potential PET-MAD proposed. Each semilocal functional has its own relaxations, and any other method is a single point on those of r²SCAN+rVV10. The nearest checks against measurements follow, for r²SCAN+rVV10. The polarisation by the tetragonal route, against spontaneous ones inferred from Y-doped HfO2 films: 12% off on 3 values (mark 20%). This met our marks. That polarisation, against √3 times the remanent one of (111) HfO2 films with Ce, Y or Zr: 2.1 times as large on 5 values (mark 20%); the changes are 46% off; 2 of 2 go the right way. This missed our marks. A remanent value counts only the part of a film that is polar and switches."], "agreement": {"margin": 0.3, "all methods": {"on_each_pair's_order": {"agree": 3, "disagree": 0}}}}, {"quantity": "the polarisation that reverses across the cation planes, in μC/cm²", "methods_and_checks": ["DFT, from structures that the learned potential PET-MAD proposed. Each semilocal functional has its own relaxations, and any other method is a single point on those of r²SCAN+rVV10. The nearest checks against measurements follow, for r²SCAN+rVV10. The polarisation by the tetragonal route, against spontaneous ones inferred from Y-doped HfO2 films: 12% off on 3 values (mark 20%). This met our marks. That polarisation, against √3 times the remanent one of (111) HfO2 films with Ce, Y or Zr: 2.1 times as large on 5 values (mark 20%); the changes are 46% off; 2 of 2 go the right way. This missed our marks. A remanent value counts only the part of a film that is polar and switches."], "agreement": {"margin": 0.3, "all methods": {"on_each_pair's_order": {"agree": 3, "disagree": 0}}}}]}